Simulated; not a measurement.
{"formula": "V14WCr", "space_group": "Cmmm", "property": "magnetic ground state among collinear orders", "method": {"name": "r²SCAN", "program": "dft", "known_error": "On metals of V to Ni other than oxides and halides in our tests, it told rightly whether a magnet has a net moment or is an antiferromagnet in 82 of 96, made strong magnets' net moments 14% too large on average, and gave moments to 13 of 22 that have no magnetic order. Its competing phases and elements may have used any of our builds. Put on one zero, their energies agreed within 0.13 meV per atom in nine of ten, but about one magnetic run in fifty ended in another state."}, "notes": ["The moments are spins alone, and a site's is that within a sphere whose radius is about 0.4 of its atom's shortest bond.", "A label such as V1 counts that element's sites, in the structure's order.", "The values with spin–orbit coupling rest on a further run, with no atom moved and the spins started along c. All the others leave it out.", "r²SCAN puts the magnetic metals Cr, Fe and Co too low in energy beside many of their compounds, so one that has been made can seem unstable, most of all where that element is among its competing phases.", "Plain r²SCAN's moments in the antiferromagnetic metals that we tested were about right where the measured ones are large, but 1 to 2 μB too high where those are about 2 μB or less. Plain r²SCAN also gives moments, small or large, to many metals that have no magnetic order."], "caution": "Some of these results are doubtful; see the notes after them.", "structure": {"cell": {"a": 5.989, "b": 8.491, "c": 8.439}, "sites": [["V", "2a", 0, 0, 0], ["V", "2b", 0.5, 0, 0], ["V", "4e", 0.25, 0.25, 0], ["V", "4f", 0.25, 0.25, 0.5], ["V", "8n", 0, 0.2494, 0.2458], ["V", "8o", 0.2449, 0, 0.2539], ["W", "2c", 0.5, 0, 0.5], ["Cr", "2d", 0, 0, 0.5]], "relaxed_in": "r²SCAN", "starting_structure": "a calculated one from the Alexandria database"}, "values": {"magnetic_order": "antiferromagnetic", "kind_of_order_is_decided_in_this_method": false, "net_moment_μB_per_formula_unit": 0.0, "site_moments_μB": {"V1": [0.76, -0.76], "V2": [1.03, -1.03], "V5": [0.55, -0.55], "V6": [0.27, -0.27], "W": [0.06, -0.06], "Cr": [0.83, -0.83]}, "with_spin_orbit": {"sizes_of_spin_moments_μB": {"V": {"from": 0.0, "to": 1.15}, "Cr": 0.56}}, "without_it_on_the_same_k_points": {"sizes_of_spin_moments_μB": {"V": {"from": 0.0, "to": 1.16}, "Cr": 0.53}}, "list_of_orders": [{"order": "spins opposed in all of the Cr–V2 pairs at 5.19 Å (0.6 μB on only 1/6 of the V and 1.6 μB on Cr)", "energy_meV_per_magnetic_atom": 0}, {"order": "the ground state's order (spins opposed in all of the V1–V5 pairs at 2.95 Å and none of the Cr–V2 pairs at 5.19 Å)", "energy_meV_per_magnetic_atom": 2.8}, {"order": "no moments", "energy_meV_per_magnetic_atom": 9.5}]}, "ground_state": {"method": "r²SCAN", "program": "dft", "energy_above_hull_meV_per_atom": 19}, "notes_on_the_results": {"notes": ["By their coarse meshes of k-points, the list's energies can be several meV off.", "The magnetic order is undecided, since the lowest states are too close to rank with confidence. One of them has a net moment of 0.3 μB per formula unit, and the values are for another. Spins are opposed in all of the V1–V5 pairs at 2.96 Å and in all of the V2–V5 pairs at 2.97 Å.", "This is the lowest state found from 22 collinear starts. The list's distances and energies, per magnetic atom, are from rougher runs with fewer k-points, on the structure relaxed from parallel spins. With the two compared states relaxed and with the full k-points, this state lies 0.7 meV per magnetic atom below the state that parallel spins led to. The order that is lowest in the list ends 0.6 meV per magnetic atom above this one. Some spins of a parallel start turned over by themselves, so there is no relaxed parallel state to compare with. The atoms that count as magnetic here are 3/7 of the V and all of the Cr."]}}